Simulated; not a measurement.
{"formula": "C3H20Cl2N2O5Pt", "space_group": "P-1", "property": "electric field gradients and quadrupole couplings", "method": {"name": "r²SCAN+rVV10", "program": "dft", "known_error": "In our tests on 74 crystals, 83 quadrupole couplings of various elements lay typically 10% from the measured ones, and within 25% four times in five, though small ones can be far off."}, "notes": ["The gradients are for atoms at rest. Vzz is the tensor's principal value of largest size. A coupling is the size of eQVzz/h, for the isotope's tabulated quadrupole moment Q (Stone, IAEA, INDC(NDS)-0833, 2021). A site's number counts its element's sites in the structure's order.", "Spin–orbit coupling is left out, which can move the gradients at and beside Pt. In our tests it moved some heavy elements' by next to nothing, and Bi's in Bi₂Se₃ by over half.", "Our tests had no ²H, and no ¹⁴N in a molecule. Where water or a CH₃, NH₃ or NH₄ group turns, a measured coupling is an average, and can be far smaller.", "The remaining notes are on the crystal's structure and ground state.", "In a crystal of molecules, the gap in r²SCAN+rVV10 was typically 35 to 45% narrower than by G₀W₀ in our tests."], "caution": "Some of these results are doubtful; see the notes after them.", "values": {"sites": {"N1": {"Vzz_1e21_V_per_m2": 2.62, "asymmetry": 0.03, "isotope": "14N", "quadrupole_coupling_size_MHz": 1.3, "highest_NQR_line_MHz": 0.981}, "N2": {"Vzz_1e21_V_per_m2": -3.47, "asymmetry": 0.83, "isotope": "14N", "quadrupole_coupling_size_MHz": 1.72, "highest_NQR_line_MHz": 1.64}, "H1": {"Vzz_1e21_V_per_m2": 2.71, "asymmetry": 0.07, "isotope": "2H", "quadrupole_coupling_size_MHz": 0.187, "highest_NQR_line_MHz": 0.144}, "H2": {"Vzz_1e21_V_per_m2": 2.59, "asymmetry": 0.11, "isotope": "2H", "quadrupole_coupling_size_MHz": 0.179, "highest_NQR_line_MHz": 0.14}, "H3": {"Vzz_1e21_V_per_m2": 2.73, "asymmetry": 0.08, "isotope": "2H", "quadrupole_coupling_size_MHz": 0.189, "highest_NQR_line_MHz": 0.145}, "H4": {"Vzz_1e21_V_per_m2": 2.83, "asymmetry": 0.07, "isotope": "2H", "quadrupole_coupling_size_MHz": 0.195, "highest_NQR_line_MHz": 0.15}, "H5": {"Vzz_1e21_V_per_m2": 2.74, "asymmetry": 0.08, "isotope": "2H", "quadrupole_coupling_size_MHz": 0.189, "highest_NQR_line_MHz": 0.146}, "H6": {"Vzz_1e21_V_per_m2": 2.76, "asymmetry": 0.07, "isotope": "2H", "quadrupole_coupling_size_MHz": 0.191, "highest_NQR_line_MHz": 0.146}, "H7": {"Vzz_1e21_V_per_m2": 2.32, "asymmetry": 0.08, "isotope": "2H", "quadrupole_coupling_size_MHz": 0.16, "highest_NQR_line_MHz": 0.123}, "H8": {"Vzz_1e21_V_per_m2": 3.63, "asymmetry": 0.08, "isotope": "2H", "quadrupole_coupling_size_MHz": 0.251, "highest_NQR_line_MHz": 0.193}, "H9": {"Vzz_1e21_V_per_m2": 3.4, "asymmetry": 0.12, "isotope": "2H", "quadrupole_coupling_size_MHz": 0.235, "highest_NQR_line_MHz": 0.183}, "H10": {"Vzz_1e21_V_per_m2": 2.81, "asymmetry": 0.08, "isotope": "2H", "quadrupole_coupling_size_MHz": 0.194, "highest_NQR_line_MHz": 0.15}, "H11": {"Vzz_1e21_V_per_m2": 2.99, "asymmetry": 0.16, "isotope": "2H", "quadrupole_coupling_size_MHz": 0.207, "highest_NQR_line_MHz": 0.163}, "H12": {"Vzz_1e21_V_per_m2": 4.26, "asymmetry": 0.11, "isotope": "2H", "quadrupole_coupling_size_MHz": 0.294, "highest_NQR_line_MHz": 0.229}, "H13": {"Vzz_1e21_V_per_m2": 4.05, "asymmetry": 0.11, "isotope": "2H", "quadrupole_coupling_size_MHz": 0.28, "highest_NQR_line_MHz": 0.218}, "H14": {"Vzz_1e21_V_per_m2": 2.62, "asymmetry": 0.08, "isotope": "2H", "quadrupole_coupling_size_MHz": 0.181, "highest_NQR_line_MHz": 0.139}, "H15": {"Vzz_1e21_V_per_m2": 4.15, "asymmetry": 0.1, "isotope": "2H", "quadrupole_coupling_size_MHz": 0.287, "highest_NQR_line_MHz": 0.222}, "H16": {"Vzz_1e21_V_per_m2": 3.43, "asymmetry": 0.1, "isotope": "2H", "quadrupole_coupling_size_MHz": 0.237, "highest_NQR_line_MHz": 0.184}, "H17": {"Vzz_1e21_V_per_m2": 2.75, "asymmetry": 0.08, "isotope": "2H", "quadrupole_coupling_size_MHz": 0.19, "highest_NQR_line_MHz": 0.146}, "H18": {"Vzz_1e21_V_per_m2": 2.78, "asymmetry": 0.07, "isotope": "2H", "quadrupole_coupling_size_MHz": 0.192, "highest_NQR_line_MHz": 0.147}, "H19": {"Vzz_1e21_V_per_m2": 2.74, "asymmetry": 0.08, "isotope": "2H", "quadrupole_coupling_size_MHz": 0.189, "highest_NQR_line_MHz": 0.146}, "H20": {"Vzz_1e21_V_per_m2": 2.75, "asymmetry": 0.06, "isotope": "2H", "quadrupole_coupling_size_MHz": 0.19, "highest_NQR_line_MHz": 0.146}, "Pt": {"Vzz_1e21_V_per_m2": null}, "C1": {"Vzz_1e21_V_per_m2": 3.24, "asymmetry": 0.1}, "C2": {"Vzz_1e21_V_per_m2": 3.27, "asymmetry": 0.06}, "C3": {"Vzz_1e21_V_per_m2": 3.04, "asymmetry": 0.13}, "O1": {"Vzz_1e21_V_per_m2": -11.2, "asymmetry": 1.0, "isotope": "17O", "quadrupole_coupling_size_MHz": 6.94, "highest_NQR_line_MHz": 1.84}, "O2": {"Vzz_1e21_V_per_m2": -16.4, "asymmetry": 0.58, "isotope": "17O", "quadrupole_coupling_size_MHz": 10.1, "highest_NQR_line_MHz": 2.87}, "O3": {"Vzz_1e21_V_per_m2": -14.3, "asymmetry": 0.64, "isotope": "17O", "quadrupole_coupling_size_MHz": 8.87, "highest_NQR_line_MHz": 2.49}, "O4": {"Vzz_1e21_V_per_m2": -13.2, "asymmetry": 0.85, "isotope": "17O", "quadrupole_coupling_size_MHz": 8.16, "highest_NQR_line_MHz": 2.21}, "O5": {"Vzz_1e21_V_per_m2": -12.4, "asymmetry": 0.85, "isotope": "17O", "quadrupole_coupling_size_MHz": 7.71, "highest_NQR_line_MHz": 2.09}, "Cl1": {"Vzz_1e21_V_per_m2": 25.0, "asymmetry": 0.07, "Vzz_axis": "towards a neighbouring Pt", "isotope": "35Cl", "quadrupole_coupling_size_MHz": 49.3, "highest_NQR_line_MHz": 24.7}, "Cl2": {"Vzz_1e21_V_per_m2": 25.4, "asymmetry": 0.08, "Vzz_axis": "towards a neighbouring Pt", "isotope": "35Cl", "quadrupole_coupling_size_MHz": 50.2, "highest_NQR_line_MHz": 25.1}}}, "structure": {"cell": {"a": 6.285, "b": 7.955, "c": 13.052, "alpha": 79.04, "beta": 77.01, "gamma": 73.5}, "sites": [["N", "2i", 0.1517, 0.3348, 0.1941], ["N", "2i", 0.1607, 0.2841, 0.6053], ["H", "2i", 0.0254, 0.2862, 0.1813], ["H", "2i", 0.0287, 0.1467, 0.0468], ["H", "2i", 0.055, 0.0547, 0.6811], ["H", "2i", 0.1273, 0.7949, 0.4013], ["H", "2i", 0.1332, 0.0715, 0.5402], ["H", "2i", 0.2126, 0.3951, 0.1205], ["H", "2i", 0.1608, 0.3584, 0.5303], ["H", "2i", 0.1934, 0.7028, 0.9327], ["H", "2i", 0.2312, 0.1746, 0.8954], ["H", "2i", 0.2653, 0.1219, 0.3071], ["H", "2i", 0.241, 0.4347, 0.9238], ["H", "2i", 0.3557, 0.4479, 0.3663], ["H", "2i", 0.4676, 0.4159, 0.955], ["H", "2i", 0.3818, 0.0902, 0.1715], ["H", "2i", 0.3588, 0.3848, 0.7751], ["H", "2i", 0.2137, -0.0199, 0.9298], ["H", "2i", 0.4756, 0.2292, 0.2344], ["H", "2i", 0.4061, 0.1247, 0.6928], ["H", "2i", 0.4778, 0.118, 0.5532], ["H", "2i", 0.4868, 0.3061, 0.6046], ["Pt", "2i", -0.0031, 0.4734, 0.7083], ["C", "2i", 0.047, 0.1446, 0.6071], ["C", "2i", 0.3306, 0.1842, 0.2292], ["C", "2i", 0.3982, 0.203, 0.6151], ["O", "2i", 0.1088, 0.8141, 0.8987], ["O", "2i", 0.2104, 0.4234, 0.3961], ["O", "2i", 0.2106, 0.3734, 0.8121], ["O", "2i", 0.3077, 0.4666, 0.9771], ["O", "2i", 0.2455, 0.0778, 0.9545], ["Cl", "2i", 0.2462, 0.6935, 0.1918], ["Cl", "2i", 0.235, 0.6486, 0.6154]], "relaxed_in": "r²SCAN+rVV10", "starting_structure": "a measured one from the Crystallography Open Database"}, "ground_state": {"method": "r²SCAN+rVV10", "program": "dft", "energy_above_hull_meV_per_atom": 150, "magnetic_order": "none"}, "notes_on_the_results": {"notes": ["In 10²¹ V/m², Vzz comes out as +23.9 (asymmetry 0.33) at Pt. That isn't given as a value, since it's what is left of large parts that cancel, on which our codes have disagreed.", "By Löwdin's projections, Cl1's p orbital along the axis of Vzz holds 1.54 electrons, and the two across it 1.95 each on average; Cl2's p orbital along the axis of Vzz holds 1.54 electrons, and the two across it 1.96 each on average. These counts move charge from anions to cations, so they compare only between sites with like neighbours, and to about 0.03 electron. In our tests such counts followed large changes of a gradient, but not always those of about 10%.", "Where the asymmetry is near 1, Vzz's sign and axis say little."]}, "run_times": {"this_property": ["r²SCAN+rVV10 single point with electric field gradients (66 atoms, 72 k-points): 40 s on 16 vCPUs (AMD EPYC).", "r²SCAN+rVV10 single point (66 atoms, 72 k-points): 43 s on 16 vCPUs (AMD EPYC).", "Together these used 22 vCPU-minutes."]}}